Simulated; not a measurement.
{"formula": "ScInCrF6", "space_group": "C2", "property": "relaxed structure and formation energy", "method": {"name": "r²SCAN+U (U = 1 eV on Cr)", "program": "dft", "known_error": "On oxides and halides with a U in our tests, it missed measured formation enthalpies by 0.03 eV per atom and volumes by 1% on average. Its competing phases and elements may have used any of our builds. Put on one zero, their energies agreed within 0.13 meV per atom in nine of ten, but about one magnetic run in fifty ended in another state."}, "notes": ["A learned potential took the relaxation's first steps, and DFT finished it. No distortion of lower symmetry was looked for, except any that an order of spins or orbitals brings, so the crystal may be unstable against one.", "The hull is built from a list of measured and predicted phases of these elements, in the same method. Most of those were relaxed by a learned potential and then loosely by DFT, which in a few left the potential's cell as it was.", "The energies of the metals with a U, and of O₂, F₂ and Cl₂, each have a shift that is fitted to measured formation enthalpies.", "In our tests on fluorides of Cr and Co, the method favoured the metal's higher valence by about 0.2 eV per metal atom, which bears on the energy above the hull.", "A label such as F1 counts that element's sites, in the structure's order.", "Our list of phases has no other structure of this formula, so none was compared.", "In our tests on five chlorides and bromides, the gap in r²SCAN with a U was up to 1.5 eV too narrow. We have tested no fluoride, whose gap may be several eV too narrow.", "r²SCAN+U can choose the wrong magnetic order, or give one to a crystal that really has none."], "caution": "Some of these results are doubtful; see the notes after them.", "structure": {"cell": {"a": 5.813, "b": 9.477, "c": 5.778, "beta": 91.19}, "sites": [["Sc", "2a", 0, 0, 0], ["In", "2b", 0, 0.6815, 0.5], ["Cr", "2a", 0, 0.3354, 0], ["F", "4c", 0.1276, 0.1732, 0.1802], ["F", "4c", 0.1447, 0.8662, 0.2223], ["F", "4c", 0.1945, 0.4795, 0.1631]], "relaxed_in": "r²SCAN+U (U = 1 eV on Cr)", "before_relaxation": {"source": "a calculated one from the Alexandria database", "space_group": "C2", "cell": {"a": 5.836, "b": 9.67, "c": 5.829, "beta": 90.89}, "sites": [["Sc", "2a", 0, 0, 0], ["In", "2b", 0, 0.6781, 0.5], ["Cr", "2a", 0, 0.3347, 0], ["F", "4c", 0.1222, 0.1703, 0.1856], ["F", "4c", 0.1529, 0.8662, 0.215], ["F", "4c", 0.1949, 0.4802, 0.1702]]}}, "values": {"formation_energy_eV_per_atom": -3.136, "energy_above_hull_meV_per_atom": 119, "band_gap_eV": 2.45, "gap_is_direct": false, "least_direct_gap_eV": 2.49, "density_g_per_cm3": 3.4, "volume_Å3_per_atom": 17.68, "magnetic_order": "ferromagnetic", "kind_of_order_is_decided_in_this_method": false, "net_moment_μB_per_formula_unit": 4.0, "dimensions_of_bonding": 3, "is_polar": true, "nearest_neighbours_Å": {"Sc–F": 1.98, "Cr–F": 1.99, "In–F": 2.53}, "neighbours": {"Sc": "6 F (2 at 1.98, 2 at 2.04 and 2 at 2.07 Å) [ScF₆ octahedron, angles 75 to 100°]", "In": "6 F (2 at 2.53, 2 at 2.82 and 2 at 2.97 Å)", "Cr": "6 F (2 at 1.99, 2 at 2.00 and 2 at 2.47 Å)", "F1": "1 Cr at 1.99 Å, 1 Sc at 2.07 Å (Cr–F–Sc 103°) and 1 In at 2.82 Å", "F2": "1 Sc at 1.98 Å, 1 Cr at 2.47 Å and 1 In at 2.53 Å", "F3": "1 Cr at 2.00 Å, 1 Sc at 2.04 Å (Cr–F–Sc 110°) and 1 In at 2.97 Å"}, "shortest_distances_of_other_pairs_Å": {"Sc–Cr": 3.18}, "lowest_mixture_of_other_formulas": [{"formula": "ScCrF6", "space_group": "R-3", "share_of_atoms": 0.889, "formation_energy_eV_per_atom": -3.661, "structure_is_from": "our own calculations"}, {"formula": "In", "share_of_atoms": 0.111}], "energy_above_that_mixture_meV_per_atom": 119}, "notes_on_the_results": {"notes": ["The lowest orders that were compared lie within 1 meV per magnetic atom of each other, so in this method the crystal would order only below about 10 K, if at all, unless other pairs of spins couple more strongly.", "Through its 6 F, Sc shares edges with 3 Cr, and corners with 6 In. Through its 6 F, In shares corners with 6 Sc and 6 Cr. Through its 6 F, Cr shares edges with 3 Sc, and corners with 6 In.", "The formation energy is relative to hcp Sc (ferromagnetic in r²SCAN, unlike the real metal; the moments lower that metal by about 40 meV per Sc atom), tetragonal In, Cr's fitted energy and F₂'s fitted energy.", "The magnetic order is undecided, since the lowest states are too close to rank with confidence.", "Occupations of the d shells' natural orbitals, out of 1 for each spin, with U = 1 eV on Cr: Cr, majority 0.99 × 2, 0.98, 0.95, 0.17 and minority 0.13, 0.06, 0.05, 0.04, 0.03.", "The electrons with a U may settle in several states, and this is the lowest that a search found in this cell.", "The band gap is indirect, from a point near k = (0.31, 0, 0.4) to a point near k = (0.42, 0, −0.19). Both edges of the gap belong to the majority spin. The least direct gap within one spin lies at a point near k = (0.44, 0, −0.26). Here k is in the reciprocal axes of the conventional cell."]}, "run_times": {"relaxation_and_ground_state": ["The learned potential PET-OMat, first guess at the structure, which DFT may not use (9 atoms): 10 s on 4 vCPUs (AMD EPYC).", "r²SCAN+U single point, 9 runs (spin-polarised): from 9 s (9 atoms, 32 k-points, light settings) to 30 s (18 atoms, 32 k-points, light settings) on 4 vCPUs (AMD EPYC), summing to 2.7 min.", "r²SCAN+U single point, 2 runs (18 atoms, 32 k-points, spin-polarised, light settings): 13 to 15 s each on 16 vCPUs (AMD EPYC).", "r²SCAN+U search for the lowest filling of the orbitals, 2 runs (9 atoms, 3×3×3 k-mesh, spin-polarised, light settings): 10 to 12 s each on 4 vCPUs (AMD EPYC).", "r²SCAN+U relaxation, 4 runs (spin-polarised): from 20 s (9 atoms, 60 k-points, 9 steps) to 38 s (18 atoms, 144 k-points, 2 steps) on 16 vCPUs (AMD EPYC), summing to 1.7 min.", "r²SCAN+U single point with band energies, 2 runs (9 atoms, 288 k-points, spin-polarised): 15 s (bands at 27 k-points) and 24 s (bands at 114 k-points) on 16 vCPUs (AMD EPYC).", "Together these used 58 vCPU-minutes."]}}